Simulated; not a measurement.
{"formula": "AgBS2", "space_group": "R3c", "property": "point defect", "of": {"defect": "interstitial Ag"}, "method": {"name": "r²SCAN supercell at one k-point, searched from several starting structures in PBEsol, corrected for its size, and set against HSE06's band edges", "program": "VASP 6.6.1, with our DFT code for the band edges and the permittivity, and pydefect 0.10.1 for the correction"}, "notes": ["Charges from +3 to −1 were calculated, in a supercell of 48 atoms whose images lie 10.2 Å apart. There, at one mean-value k-point, away from Γ, VASP relaxed 14 defect structures with PBEsol, and then, with r²SCAN, the best at each charge that the defect held. A relaxation stops, often at its first step in the second functional, once it is predicted to gain under 4 meV more in the first or 8 meV in the second, and that gain is counted. One that runs out of steps may have up to 50 meV left. The size correction (after Kumagai and Oba) uses a static permittivity of 5.0 to 7.4 by axis.", "The remaining notes are on the crystal's structure and ground state.", "r²SCAN puts Cu's and Ag's filled d levels too high, so such a compound's gap is typically 0.6 to 1.1 eV too narrow, and can close."], "caution": "The crystal's structure or ground state is in some doubt; see the notes after the results.", "structure": {"cell": {"a": 15.517, "c": 7.322}, "sites": [["Ag", "18b", 0.0131, 0.4686, 0], ["B", "18b", 0.021, 0.1208, 0.6265], ["S", "18b", 0.0429, 0.2461, 0.6417], ["S", "18b", 0.131, 0.0229, 0.1217]], "relaxed_in": "r²SCAN", "starting_structure": "a guess, made by putting other elements into another crystal's structure, and relaxing or resizing it with learned potentials"}, "values": {"host_band_gap_eV": 3.04, "stable_charges": [1, -1], "further_charges_may_be_stable": true, "transition_levels": [{"charges": "+1/-1", "above_valence_band_eV": 2.02, "below_conduction_band_eV": 1.02}], "formation_energy_with_fermi_level_at_valence_band_top_eV": {"+1": -0.25, "0": 1.81, "-1": 3.78}, "formation_energy_with_fermi_level_in_mid_gap_eV": 1.27, "growth_for_these_energies": {"favours_the_defect": "most", "chemical_potentials_from_elements_at_0_K_eV": {"Ag": 0.0}, "in_equilibrium_with": ["elemental Ag"]}, "opposite_growth": {"chemical_potentials_from_elements_at_0_K_eV": {"Ag": -0.11}, "in_equilibrium_with": ["solid BS₂"], "adds_to_formation_energy_eV": 0.11}, "capture_of_a_carrier": {"charge_before": -1, "captures": "hole", "zero_phonon_line_eV": 1.97, "relaxation_energy_eV": 0.37, "mean_phonon_energy_meV": null, "huang_rhys_factor": null, "classical_barrier_to_nonradiative_capture_eV": null, "emission_peak_if_radiative_eV": 1.6, "emission_width_at_300_K_eV": 0.34}}, "ground_state": {"method": "r²SCAN", "program": "our DFT code", "energy_above_hull_meV_per_atom": 0, "magnetic_order": "none"}, "notes_on_the_results": {"notes": ["Aligned by the mean electrostatic potential, HSE06's valence-band top lies 0.47 eV below r²SCAN's, and its conduction-band bottom 0.24 eV above r²SCAN's, whose gap is 2.33 eV with the supercell's settings. Unless it is said below, a deep level stays put while those edges move, so its depth changes by that edge's shift.", "The level (+1/−1) takes more than one electron at once, but there the charge 0 lies 0.05 eV higher, so near that a negative U isn't shown.", "At a charge of +1, it has 3 S at 2.44 to 2.62 Å and 2 Ag at 2.88 to 2.93 Å, and one Ag atom has moved 1.0 Å away from it. At a charge of −1, it has 2 S at 2.47 to 2.79 Å and 3 Ag at 2.67 to 2.78 Å, and one Ag atom has moved 1.9 Å off its site.", "At a charge of −1 the defect can capture a hole from the valence-band top, which frees 1.97 eV. The atoms then move, and give 0.37 eV to phonons, so the emission peaks at 1.60 eV. Of that relaxation, 0.07 eV is the correction for the cell's size, mostly for the ions' polarisation beyond it. The motion and its forces are only those within the cell. By the forces that set off that motion, the phonons' mean energy is 27 meV, and so the Huang–Rhys factor is 14. That makes the band 0.23 eV wide at half its height in the cold, and 0.34 eV at 300 K. The two states' parabolas cross 1.7 eV up, which is the classical barrier to capture without light. Any error in HSE06's gap passes into these energies. This capture is at the level (0/−1), 1.97 eV above the valence-band top and 1.07 eV below the conduction-band bottom. That isn't among the levels above, since the state at a charge of 0 misses being stable by 0.05 eV where it comes nearest. In that state, with one unpaired electron and 56% of the atoms' spin on three Ag and one S, it has 3 S at 2.50 to 2.95 Å and 3 Ag at 2.71 to 2.88 Å, and one Ag atom has moved 1.8 Å off its site. The atoms' path between the two charges isn't known, so the phonons' energy, the Huang–Rhys factor and the barrier can't be trusted. This isn't the light of a transition within Ag's own d or f shells, which wasn't calculated. In our tests in GaN, this method's emission peaks were 0.15 to 0.9 eV too low.", "Where Ag has a partly filled d or f shell, its levels are less sure, since r²SCAN misplaces such a shell. At a charge of −1, besides the usual starting structures, one of the structures began with this Ag in the void that it takes at a charge of +1, and one in another void that was used for the positive charges. No such starting structure gave a lower state that holds its charge.", "With the Fermi level less than 0.25 eV above the valence-band top its energy is below zero, so it would form until it had pushed the Fermi level back.", "Each charge's spin was chosen at a k-point that splits degenerate levels, and in PBEsol unless another came close there, so a higher one may be the true one. Only its likeliest places were calculated, so a lower one may have been missed. Only the nearest neighbours are listed, so longer bonds may be left out. HSE06 often makes so wide a gap too narrow, by a few tenths of an eV or, in the widest, by over 2 eV, so levels may lie further from one edge or both than is given, and one just inside the true gap may be missed. The edges' error also passes into the formation energies of charged states, and of those with a shallow or localised carrier.", "The remaining notes are on the crystal's structure and ground state.", "Only estimates put some other structures of this formula higher, so one may still be lower. They rest partly on stored DFT results in our DFT code's r²SCAN+rVV10, shifted by a fit to the scale of our DFT code's r²SCAN, and partly on a structure that a learned potential relaxed, and DFT didn't."], "on_the_method": {"known_error": "This sort of defect wasn't checked systematically, but donors' levels deeper than 0.1 eV were 0.4 eV from measured ones on average, and anion vacancies' 0.6 eV; formation energies were 0.5 eV off for Schottky and Frenkel pairs, nearly all in halides, and a like calculation of neutral oxygen vacancies was 0.8 eV off."}}, "run_times": {"this_property": ["Our DFT code, r²SCAN single point (24 atoms, 28 k-points): 29 s on 4 vCPUs (Intel Xeon).", "Our DFT code, HSE06 single point with band energies (24 atoms, 28 k-points, bands at 2 k-points): 3.8 min on 16 vCPUs (AMD EPYC).", "Our DFT code, r²SCAN single point with band energies (24 atoms, 54 k-points, bands at 4 k-points): 52 s on 4 vCPUs (Intel Xeon).", "Our DFT code, r²SCAN DFPT Γ-point phonons, permittivity and Born charges with their ground state (24 atoms, 32 k-points, further k-points of its own for the field's response): 95 s on 16 vCPUs (AMD EPYC).", "pydefect, finite-size charge corrections, 14 runs: 2 to 3 s each on 4 vCPUs (Intel Xeon), summing to 31 s.", "Its runs, timed or not, include those on the perfect crystal, and any on an element, but not those behind its hull of competing phases."]}}